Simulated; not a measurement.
{"formula": "Be2SiO4", "space_group": "R-3", "property": "the thermal expansion, the Grüneisen parameter, and the volume and bulk modulus when warm", "method": {"name": "quasi-harmonic phonons, starting from the crystal as relaxed in r²SCAN", "program": "The DFT code; the learned potential PET-OMAD; the learned potential PET-MAD; the learned potential PET-OMat", "settings": {"functional": "PBEsol", "axes": false}, "run_in": "PBEsol", "by_quantity": ["bulk modulus: PBEsol, Reuss's bound at 300 K, on the crystal relaxed again in that", "Grüneisen parameter: PBEsol, quasi-harmonic to first order, at 300 K, on the crystal relaxed again in that", "heat capacity: PBEsol, quasi-harmonic to first order, at constant pressure, with the electrons' part, if any, at 300 K, on the crystal relaxed again in that", "linear thermal expansion: PBEsol, quasi-harmonic to first order, at 300 K, on the crystal relaxed again in that; a mean over directions", "mean linear thermal expansion: PBEsol, quasi-harmonic to first order, on the crystal relaxed again in that; a mean over directions"], "in_general": "Phonons at a few wavevectors are calculated with the crystal pulled and pushed, after relaxing it in the chosen functional. Grüneisen's relation gives the expansion, at the volume of 0 K. Further anharmonicity and magnetic disorder are left out. For 50 simple crystals at 300 K, PBEsol and r²SCAN were typically 5–10% off measurement, and one time in ten a quarter off (Adachi, 2009; Corruccini and Gniewek, 1961; others). The DFT code gives the forces and stresses. Our own scripts take the compliance and the phonons by finite differences, and sum over the modes. Learned potentials, on structures that they relaxed, usually guide the choice of wavevectors and swelling.", "caveats": ["Learned potentials only chose its wavevectors and screened its stability.", "This first-order formula was chosen here over the full quasi-harmonic one because it matched measured expansions better, and this crystal may have been among those compared."]}, "caution": "Some of these results are doubtful; see the notes after them.", "values": {"mean_linear_thermal_expansion_at_300_K_by_PBEsol_in_10⁻⁶/K": 3.0, "mean_linear_thermal_expansion_from_300_to_1000_K_by_PBEsol_in_10⁻⁶/K": 5.6, "mean_Grüneisen_parameter_at_300_K_by_PBEsol": 0.62, "thermal_pressure_coefficient_at_300_K_by_PBEsol_in_MPa/K": 1.6, "Reuss_bulk_modulus_at_300_K_by_PBEsol_in_GPa": "175.4 (and 182.3 at 0 K without vibrations)", "heat_capacity_at_constant_pressure_at_300_K_by_PBEsol_in_J/(K·mol_of_atoms)": 14.0, "volume_at_300_K_with_vibrations_by_PBEsol_in_Å³_per_atom": "8.95 (and 8.84 without them)", "mean_linear_thermal_expansion_at_300_K_in_the_full_quasi-harmonic_approximation_by_PBEsol_in_10⁻⁶/K": 3.1, "share_of_the_positive_part_of_the_expansion_at_300_K_that_modes_with_a_negative_Grüneisen_parameter_cancel_by_PBEsol_in_%": 6}, "structure": {"cell": {"a": 12.465, "c": 8.241}, "sites": [["Be", "18f", 0.0156, 0.21, 0.4156], ["Be", "18f", 0.0174, 0.2117, 0.0844], ["Si", "18f", 0.0159, 0.2115, 0.7499], ["O", "18f", 0, 0.6671, 0.5834], ["O", "18f", 0.0868, 0.2089, 0.5847], ["O", "18f", 0.0881, 0.2095, 0.2498], ["O", "18f", 0.0877, 0.2098, 0.9152]], "relaxed_in": "r²SCAN", "starting_structure": "a measured one from the Crystallography Open Database"}, "notes_on_the_results": {"notes": ["Thermal expansion, quasi-harmonic to first order, in the DFT code with PBEsol, after relaxing the crystal again in that method, to 8.84 Å³ per atom. The phonons are frozen waves at 2 special wavevectors, in supercells of up to 84 atoms, with the crystal pulled and pushed by up to 0.8%. As a check, a set that samples the zone more coarsely (one special wavevector, in a supercell of 84 atoms) gives a mean coefficient of 3.1 × 10⁻⁶/K and a mean Grüneisen parameter of 0.62. Both sets were chosen by the learned potentials PET-OMAD and PET-MAD, which give 2.9 and 3.4 × 10⁻⁶/K for the mean coefficient, on structures that the potentials relaxed and DFT didn't.", "At 300 K the mean linear coefficient is 3.0 × 10⁻⁶/K. The mean coefficient is 0.1 at 100 K, 1.3 at 200 K, 4.3 at 400 K, 5.2 at 500 K, 6.1 at 700 K, 6.7 at 1000 K and 6.9 at 1300 K, and averages 5.6 from 300 to 1000 K. The modes and the stiffness are kept as at 0 K, so a real crystal's coefficient usually rises further when hot.", "At 300 K the coefficient is the mean Grüneisen parameter, 0.62, times the heat capacity, 2.60 J/(K cm³), over three times the bulk modulus, 175.8 GPa by Reuss's bound, all at the volume that zero-point motion gives at 0 K. The first two multiply to the thermal pressure coefficient, by which the pressure rises at fixed volume: 1.60 MPa/K. The full quasi-harmonic approximation, which lets the crystal soften as it swells and here, as a simplification, takes each frequency as a straight line in the strain, gives 3.1 × 10⁻⁶/K, and in insulators tends to overshoot.", "The lowest third of the modes, at 287 cm⁻¹ on average and with 70% of their kinetic energy on O, have a Grüneisen parameter of 0.09, and add 0.2 × 10⁻⁶/K to the mean coefficient. For the middle third (582 cm⁻¹, 52% on O) those are 1.09 and 1.7, and for the highest (861 cm⁻¹, 50% on O) 1.24 and 1.1. In the coarser set of wavevectors the parameters differ from these by up to 0.02, and the frequencies by up to 1%. Modes with a negative Grüneisen parameter cancel 6% of what the rest adds. In the coarser set that share is 5%.", "Zero-point motion changes the static crystal's volume by +1.13%, and warming to 300 K by a further +0.08%, which makes 8.95 Å³ per atom. That takes the bulk modulus from the static crystal's 182.3 GPa to 175.4. The heat capacity at 300 K is 14.0 J/(K·mol of atoms) at constant volume, and 14.0 at constant pressure.", "The calculated modes' frequencies follow, in cm⁻¹ at the volume of 0 K, with each one's Grüneisen parameter under an even pressure in brackets. At q = (1/2, 0, 1/2), which stands for 50.0% of the zone: 136 (0.01), 137 (0.03), 146 (−0.02), 147 (−0.03), 185 (−0.32), 189 (−0.36), 203 (−0.16), 212 (−0.24), 218 (−0.60), 219 (−0.60), 239 (0.34), 239 (0.42), 249 (−0.27), 250 (0.19), 257 (0.66), 259 (0.19), 265 (0.38), 265 (0.31), 272 (−0.15), 280 (0.15), 286 (0.18), 286 (0.44), 305 (0.08), 306 (0.19), 313 (0.02), 316 (0.09), 323 (0.32), 328 (0.44), 328 (0.20), 335 (0.04), 352 (0.27), 362 (0.22), 367 (0.08), 371 (0.25), 373 (0.33), 376 (0.52), 389 (0.27), 396 (0.14), 400 (0.48), 402 (0.33), 408 (0.31), 410 (0.31), 421 (0.47), 430 (0.39), 435 (0.37), 440 (0.38), 445 (0.48), 445 (0.49), 447 (0.47), 452 (0.40), 463 (0.48), 467 (0.28), 475 (0.36), 485 (0.38), 490 (0.62), 491 (0.53), 514 (0.38), 522 (0.46), 538 (0.71), 542 (0.73), 573 (0.97), 574 (0.95), 587 (0.95), 591 (0.86), 619 (1.21), 628 (1.22), 659 (1.75), 661 (1.94), 662 (2.15), 666 (2.27), 666 (2.28), 668 (2.29), 671 (2.21), 674 (1.72), 677 (2.19), 681 (2.23), 682 (2.15), 683 (2.30), 690 (2.25), 691 (2.17), 704 (1.71), 708 (1.54), 713 (1.44), 720 (1.76), 721 (1.80), 731 (1.57), 734 (1.53), 734 (1.61), 739 (1.53), 741 (1.64), 747 (1.83), 748 (1.56), 760 (1.49), 766 (1.62), 772 (1.48), 774 (1.37), 783 (1.43), 788 (1.37), 793 (1.46), 797 (1.43), 800 (1.24), 806 (0.98), 876 (1.05), 881 (1.06), 884 (0.96), 886 (0.94), 891 (1.01), 892 (0.99), 894 (0.96), 899 (0.97), 901 (0.99), 906 (0.92), 906 (0.93), 914 (0.91), 916 (0.91), 926 (0.89), 936 (0.88), 942 (0.90), 953 (0.95), 957 (0.92), 982 (0.95), 983 (0.93), 1011 (0.83), 1012 (0.88), 1050 (0.90), 1054 (0.87). At q = (0, 1/2, 1) ≡ (1/2, 1/2, 0), which stands for 50.0% of the zone: 99 (−1.33), 128 (−0.12), 147 (0.08), 155 (0.12), 211 (0.06), 213 (0.22), 213 (−0.21), 216 (−0.20), 218 (0.30), 226 (−0.12), 231 (0.27), 234 (−0.19), 238 (0.07), 245 (−0.16), 248 (−0.03), 254 (0.11), 258 (−0.29), 264 (0.49), 275 (−0.03), 276 (0.00), 281 (0.23), 289 (0.18), 304 (0.20), 306 (0.21), 308 (0.26), 310 (0.29), 317 (0.13), 321 (0.19), 325 (0.06), 335 (0.10), 338 (0.20), 350 (0.09), 356 (0.40), 358 (0.07), 369 (−0.04), 376 (0.17), 385 (0.53), 385 (0.11), 394 (0.25), 400 (0.22), 407 (0.27), 411 (0.30), 417 (0.47), 424 (0.22), 428 (0.42), 432 (0.31), 440 (0.33), 446 (0.49), 468 (0.50), 470 (0.76), 473 (0.65), 481 (0.44), 483 (0.47), 504 (0.49), 507 (0.43), 521 (0.47), 534 (0.73), 537 (0.48), 548 (0.73), 557 (1.06), 574 (0.83), 578 (1.21), 579 (0.97), 585 (0.97), 601 (1.06), 611 (1.37), 657 (2.36), 658 (2.26), 662 (2.32), 668 (2.02), 669 (2.20), 672 (2.29), 678 (1.73), 679 (2.32), 680 (1.79), 684 (1.81), 685 (2.30), 689 (1.79), 692 (2.13), 695 (1.87), 700 (2.00), 703 (1.47), 714 (1.73), 716 (1.61), 723 (1.60), 725 (1.47), 731 (1.50), 740 (1.63), 743 (1.39), 746 (1.68), 749 (1.40), 754 (1.42), 757 (1.44), 762 (1.75), 763 (1.47), 764 (1.53), 770 (1.62), 779 (1.49), 780 (1.49), 781 (1.43), 788 (1.37), 804 (1.14), 865 (1.00), 878 (1.03), 883 (1.02), 884 (1.01), 886 (1.01), 888 (1.01), 891 (0.95), 901 (0.96), 907 (0.96), 908 (0.91), 912 (0.93), 916 (0.97), 925 (0.95), 926 (0.91), 945 (0.94), 947 (0.96), 955 (0.88), 961 (0.89), 984 (0.92), 985 (0.87), 999 (0.86), 1010 (0.83), 1056 (0.89), 1061 (0.91). Here q is in the reciprocal axes of the conventional cell. After ≡ comes the shortest equivalent wavevector.", "In DFT the crystal is stable at the wavevectors that were calculated, near the volume that zero-point motion gives it, and hasn't been tested elsewhere. It is stable throughout the zone in the learned potentials PET-OMAD, PET-MAD and PET-OMat, on structures that the potentials relaxed and DFT didn't. Left out are defects, melting and other changes of phase, and any anharmonicity beyond the modes' shift with strain."]}, "run_times": {"this_calculation": ["PBEsol single point, 51 runs (42 atoms): from 4 s (3×3×3 k-mesh) to 9 s (4×4×4 k-mesh) on 4 vCPUs (AMD EPYC), summing to 5.8 min.", "PBEsol single point, 253 runs: from 7 s (42 atoms, 5×5×5 k-mesh) to 50 s (84 atoms, 18 k-points) on 16 vCPUs, summing to 63 min.", "PBEsol relaxation (42 atoms, 3×3×3 k-mesh, 5 steps): 5 s on 16 vCPUs (AMD EPYC).", "The learned potential PET-OMAD, relaxation, and quasi-harmonic phonons in supercells (42-atom unit cell): 2.1 min on 16 vCPUs (Intel Xeon).", "The learned potential PET-MAD, relaxation, and quasi-harmonic phonons in supercells (42-atom unit cell): 4.3 min on 16 vCPUs (AMD EPYC).", "The learned potential PET-OMat, relaxation, and quasi-harmonic phonons in supercells (42-atom unit cell): 2.2 min on 16 vCPUs (Intel Xeon).", "Together these used 20 vCPU-hours."]}}